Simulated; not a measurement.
{"formula": "Ba2ZnPaS5", "space_group": "Cmc2_1", "property": "magnetic ordering temperature, exchange couplings and magnons", "method": {"name": "r²SCAN linear response, with a classical Monte Carlo", "program": "The DFT code and UppASD 6.0.2", "known_error": "Our tests had too few crystals with such spins to give its error."}, "notes": ["These values belong to the calculated collinear order, which may well not be the real one, and another order would have others.", "The spins are turned slightly, with all the electrons free to relax, and the energy is mapped on E = −Σ J e·e over pairs of unit vectors, so a positive J favours parallel spins.", "The response is on a k-mesh of 45 points, with 372 empty bands and a smearing of 0.05 eV.", "The Curie–Weiss temperature is much rougher than an ordering temperature, and can have the wrong sign where couplings compete.", "With the same couplings, quantum spins S would have mean-field and Curie–Weiss temperatures (S + 1)/S times as large as these classical ones.", "The remaining notes are on the crystal's structure and ground state.", "Few compounds of Pa have been made, so a missing competing phase is likelier than usual.", "A partly filled 5f shell has several states in r²SCAN, and a calculation can end in one that is up to 0.1 eV per atom above the lowest, with another gap and another ranking of the magnetic orders.", "r²SCAN puts the filled 5f levels of protactinium too high and the empty ones too low, so the real gap may be much wider than r²SCAN's.", "The ground state's band edges weren't searched for again with spin–orbit coupling, so its gap with that may be too wide. The ground state's two gaps alone don't show whether spin–orbit coupling has inverted the bands.", "With spin–orbit coupling a gap in r²SCAN+rVV10 is usually too narrow, unless the bands are inverted, so it needn't be nearer the real one than the gap without.", "r²SCAN+rVV10 can choose the wrong magnetic order, or give one to a crystal that really has none."], "caution": "Some of these results are doubtful; see the notes after them.", "values": {"neel_temperature_K": null}, "structure": {"cell": {"a": 4.145, "b": 17.796, "c": 12.811}, "sites": [["Ba", "4a", 0, 0.1114, 0], ["Ba", "4a", 0, 0.1228, 0.3601], ["Zn", "4a", 0, 0.4475, 0.255], ["Pa", "4a", 0, 0.1991, 0.6669], ["S", "4a", 0, 0.0444, 0.6615], ["S", "4a", 0, 0.2955, 0.0259], ["S", "4a", 0, 0.3115, 0.3119], ["S", "4a", 0, 0.3481, 0.678], ["S", "4a", 0, 0.4978, 0.9137]], "relaxed_in": "r²SCAN+rVV10", "starting_structure": "a calculated one from the Alexandria database"}, "ground_state": {"method": "r²SCAN+rVV10", "program": "dft", "energy_above_hull_meV_per_atom": 14, "magnetic_order": "antiferromagnetic"}, "notes_on_the_results": {"notes": ["Because of the f moments of Pa, none of the figures below is given as a value.", "In this calculation it is an insulator, with a gap of 0.40 eV. That is judged on a k-mesh, between whose points so narrow a gap may close. Its spins are Pa 1.00 μB, with what they induce around them. Spin–orbit coupling is left out, and the functional describes the f moments of Pa badly, so what follows may be far from the truth.", "The chief couplings in meV, each with the first atom's number of such neighbours and how their spins lie: Pa–Pa −1.03 (2 at 4.15 Å, opposed), +0.06 (4 at 6.97 Å, half opposed), −0.06 (2 at 8.29 Å, parallel), −0.03 (4 at 9.14 Å, half opposed).", "All of one atom's couplings add up to: Pa +1.96 meV. In such a sum each counts as positive where it favours this order. The model fades them out between 7 and 14 Å, and each sum is of the faded ones, though the chief couplings are given whole. In the model, parallel spins lie 2.0 meV per spin above this order, with the structure held.", "Cooled in UppASD, the model ends in a spiral or canted state, 0.02 meV per spin below this order. That gain is 1.9% of the cooled state's energy. In that state the Pa–Pa pairs at 6.97 Å that are opposed in this order have a mean cosine of +0.08, and the Pa–Pa pairs at 6.97 Å that are parallel in this order have a mean cosine of +0.06.", "In a classical Monte Carlo (UppASD) the cooled state orders at 0.78 K, against 7.6 K in mean field. That state isn't the collinear order that was calculated. In one direction its order has next to no stiffness, since its layers or chains are hardly coupled or since couplings cancel, and a lone layer or chain of such spins never quite orders. So the Monte Carlo's figure is only an estimate: the temperature at which the order spreads across the finite sample that was simulated, or across one of its layers. Whether and where the real crystal orders would depend on its anisotropy and on quantum fluctuations, which are left out. The Curie–Weiss temperature is −8.2 K for these classical spins.", "In our tests this response put near neighbours' couplings up to about 4 meV too far in favour of the order that it started from. With couplings as weak as these, that can decide whether the order is stable, and raise its temperature and its magnons' energies and speeds.", "The remaining notes are on the crystal's structure and ground state.", "The ground state's moments on protactinium are the spins alone, without the orbital moments that spin–orbit coupling brings. The real moments on protactinium, and their order, may be quite different, or they may vanish.", "Against the structure on which the magnetic orders were first compared, the lowest one's relaxation strains the crystal by up to 1.7% and shifts atoms by up to 0.06 Å."]}, "run_times": {"this_property": ["r²SCAN single point (36 atoms, 20 k-points, spin-polarised, light settings): 53 s on 16 vCPUs (Intel Xeon).", "r²SCAN single point with exchange couplings (36 atoms, 45 k-points, spin-polarised): 18 min on 32 vCPUs (Intel Xeon).", "UppASD, classical Heisenberg Monte Carlo temperature scan with the model's ground state (4 spins and 104 couplings per cell, supercells of some thousands of spins): 67 s on 16 vCPUs (AMD EPYC).", "Together these used 10 vCPU-hours."]}}